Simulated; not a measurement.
{"material": "RuAl on AlP(001)", "family": "semiconductors under one contact", "design": {"semiconductor": "AlP", "face": "(001)", "contact": "RuAl"}, "name": "RuAl on AlP(001)", "semiconductor": "AlP", "semiconductor_face": "(001)", "contact": "RuAl", "contact_structure": "CsCl type", "contact_space_group": "Pm-3m", "spin": "none, so any magnetic order is left out", "terminating_element": null, "segregated_element": null, "method": "Periodic cells of alternating semiconductor and contact, each with two interfaces and its own orientation of the contact, which takes the strain. The learned potential PET-MAD chose each cell's endings and arrangement. Our DFT code then relaxed all but the semiconductor's middle in r²SCAN (PAW, 480 eV). A barrier joins r²SCAN's Fermi level to the bulk's HSE06 band edges through the electrostatic potential in that middle, with spin–orbit coupling in the valence edge. It and the interface energy are means of the cell's two interfaces. The interface energy is against the bulk semiconductor and the strained contact, whose strain energy is the learned potential's, at the chemical potentials given, which are in the middle of any range that is left free, and against the pure element for any added atoms. That with no reservoir has each cell at the potentials that favour it least, of those that the two crystals allow. A relaxation has settled once its forces are under 0.12 eV/Å and the next step promises under 0.03 eV, or once they are under 0.35 eV/Å and two steps have gained under 0.03 eV.", "check_against_measurements": {"summary": "The calculated electron barriers were compared with 84 published values, for cleanly laid metals and a few silicides on 16 semiconductors, and their difference between two semiconductors under one contact was 0.42 eV off (root mean square), or 0.38 eV without two partly finished cases. Diamond, SiC, GaN and ZnO were then set aside, as their barriers had been 0.6 to 1.2 eV off in separate checks of changing the contact, and on the other eleven it was 0.30 eV off, against 0.58 eV for predicting none, with barriers that were 0.16 eV too low on average, and nearly 0.4 eV on ZnS, ZnTe and CdTe. The difference between two contacts on one III–V crystal was worse than predicting none, and so was that between two nitrides or other such compounds on Si or Ge. On Ge, counting a later comparison, six of the seven contacts that were calculated under 0.35 eV measure 0.49 to 0.60. The ordered alloys, InAs, GaSb, AlSb, AlP, BP, BAs, BeTe, CdSe, the polar faces of CdS, compound contacts on any of these but Si and Ge, hole barriers, interface energies and the effect of changing the face are unchecked.", "properties": {"electron barrier": {"bar": "missed, with an error in a change of 0.42 eV, against a bar of 0.40 and 1.50 for predicting no change, once two partly finished cases are counted", "least_change_taken_as_resolved": "0.45 eV"}}, "failed": {"a barrier's change between two contacts on one III–V crystal": "an error in a change of 0.22 eV, against a bar of 0.40 and 0.17 for predicting no change", "a barrier's change between two nitrides or other such compounds on Si or Ge": "an error in a change of 0.36 eV, against a bar of 0.40 and 0.26 for predicting no change"}}, "notes": ["every interface is clean and at 0 K; the search lets the outer 3 to 4 Å of each crystal mix, which for a reactive metal can take up most or all of the contact, as that may be only 11 Å thick", "the search is short and can miss the lowest arrangement, and the barriers have no image lowering or band bending", "the k-mesh is shifted to leave out the zone's centre, so states at a band's very edge aren't sampled; a negative barrier means that the Fermi level lies in the band, and its size is rough", "VASP supplied the band edges' small steps from the k-mesh to the true extrema, and the spin–orbit shift"], "electron_barrier_eV": 0.93, "hole_barrier_eV": 1.33, "hse06_band_gap_eV": 2.26, "interface_energy_J_per_m2": 1.16, "interface_energy_with_no_reservoir_J_per_m2": 2.11, "values_are": "means over the cells", "cells_without_a_result": 0, "barrier_standard_error_eV": 0.09, "barrier_standard_error_is": "from the difference between a cell's two interfaces", "chemical_potentials_against_the_elements_eV": {"Al": -0.71, "P": -0.78, "Ru": -0.71}, "cells": [{"contact_face": "(100)", "contact_strains_percent": [2.6, 2.6], "area_angstrom2": 74.9, "formula": "Al74P46Ru40", "electron_barrier_eV": 0.95, "hole_barrier_eV": 1.3, "interface_energy_J_per_m2": 1.06, "rough_electron_barriers_at_the_semiconductors_upper_and_lower_faces_from_the_field_in_its_middle_eV": [1.17, 0.73], "k_mesh": [4, 4, 1], "largest_force_eV_per_angstrom": 0.062, "relaxation_settled": true, "thickest_mixed_layer_angstrom": 0.0, "contact_atoms": 72, "contact_atoms_over_3.6_angstrom_from_the_semiconductors": 40, "structure_from_the_learned_potential": {"lattice_angstrom": [[3.869, 7.738, 0.0], [-7.738, 3.869, 0.0], [-4.087, 0.699, 36.304]], "species": ["Ru", "Ru", "Ru", "Ru", "Ru", "Ru", "Ru", "Ru", "Al", "Al", "Al", "Al", "Al", "Al", "Al", "Al", "Ru", "Ru", "Ru", "Ru", "Ru", "Ru", "Ru", "Ru", "P", "P", "P", "P", "P", "P", "Al", "Al", "Al", "Al", "Al", "Al", "P", "P", "P", "P", "P", "Al", "Al", "Al", "Al", "Al", "P", "P", "P", "P", "P", "Al", "Al", "Al", "Al", "Al", "P", "P", "P", "P", "P", "Al", "Al", "Al", "Al", "Al", "P", "P", "P", "P", "P", "Al", "Al", "Al", "Al", "Al", "P", "P", "P", "P", "P", "Al", "Al", "Al", "Al", "Al", "P", "P", "P", "P", "P", "Al", "Al", "Al", "Al", "Al", "P", "P", "P", "P", "P", "Al", "Al", "Al", "Al", "Al", "Al", "P", "P", "P", "P", "P", "Ru", "Ru", "Ru", "Ru", "Ru", "Ru", "Ru", "Ru", "Al", "Al", "Al", "Al", "Al", "Al", "Al", "Al", "Ru", "Ru", "Ru", "Ru", "Ru", "Ru", "Ru", "Ru", "Al", "Al", "Al", "Al", "Al", "Al", "Al", "Al", "Ru", "Ru", "Ru", "Ru", "Ru", "Ru", "Ru", "Ru", "Al", "Al", "Al", "Al", "Al", "Al", "Al", "Al"], "cartesian_positions_angstrom": [[-2.412, 8.223, -14.625], [-5.327, 7.27, -14.624], [0.494, 9.194, -14.626], [-0.493, 2.429, -14.625], [-4.352, 4.361, -14.621], [-3.386, 11.132, -14.623], [1.454, 6.293, -14.611], [-1.453, 5.33, -14.609], [-1.451, 10.147, -13.306], [-6.289, 5.346, -13.306], [-3.391, 6.307, -13.298], [-4.348, 9.187, -13.298], [-0.473, 7.255, -13.273], [0.471, 4.37, -13.273], [-2.426, 3.402, -13.258], [2.424, 8.222, -13.257], [0.462, 9.16, -11.597], [-4.393, 4.391, -11.572], [-3.347, 11.103, -11.573], [-0.464, 2.46, -11.596], [-5.295, 7.287, -11.539], [-2.443, 8.204, -11.538], [1.487, 6.236, -11.495], [-1.49, 5.384, -11.495], [-6.442, 5.307, -10.584], [-1.297, 10.191, -10.582], [0.363, 4.342, -10.473], [-0.366, 7.282, -10.474], [-3.513, 6.218, -10.41], [-4.226, 9.276, -10.409], [-2.375, 3.307, -10.14], [2.375, 8.312, -10.139], [-1.692, 5.973, -8.859], [1.697, 5.636, -8.854], [-2.423, 9.697, -8.677], [-5.312, 5.772, -8.675], [1.984, 7.722, -7.718], [-1.987, 3.889, -7.718], [-5.774, 7.681, -7.41], [-1.963, 7.793, -7.408], [-5.806, 3.869, -7.386], [0.067, 7.774, -6.2], [-3.811, 3.853, -6.16], [-3.87, 7.738, -6.059], [-0.062, 0.017, -6.16], [-0.067, 3.834, -6.201], [0.0, 9.673, -4.788], [-3.869, 5.804, -4.788], [-3.869, 9.673, -4.788], [0.0, 1.935, -4.788], [0.0, 5.804, -4.788], [1.935, 5.804, -3.42], [-1.935, 1.935, -3.42], [-1.935, 5.804, -3.42], [-1.935, 9.673, -3.42], [-5.804, 5.804, -3.42], [1.935, 7.738, -2.052], [-1.935, 3.869, -2.052], [-1.935, 7.738, -2.052], [-5.804, 3.869, -2.052], [1.935, 3.869, -2.052], [-3.869, 7.738, -0.684], [0.0, 0.0, -0.684], [0.0, 3.869, -0.684], [0.0, 7.738, -0.684], [-3.869, 3.869, -0.684], [-3.869, 9.673, 0.684], [0.0, 1.935, 0.684], [0.0, 5.804, 0.684], [-3.869, 1.935, 0.684], [-3.869, 5.804, 0.684], [-1.935, 5.804, 2.052], [-1.935, 9.673, 2.052], [-5.804, 5.804, 2.052], [1.935, 5.804, 2.052], [-1.935, 1.935, 2.052], [-1.935, 7.738, 3.42], [-5.804, 3.869, 3.42], [1.935, 3.869, 3.42], [1.935, 7.738, 3.42], [-1.935, 3.869, 3.42], [0.0, 3.869, 4.788], [0.0, 7.738, 4.788], [-3.869, 3.869, 4.788], [-3.869, 7.738, 4.788], [0.0, 0.0, 4.788], [0.033, 5.806, 6.139], [-3.883, 1.925, 6.201], [-3.931, 5.804, 6.127], [-3.87, 9.697, 6.138], [0.051, 1.913, 6.193], [-1.966, 5.91, 7.402], [-1.896, 1.845, 7.524], [1.967, 5.817, 7.538], [-1.994, 9.63, 7.584], [-5.771, 5.812, 7.646], [-1.882, 3.905, 8.643], [-2.276, 7.697, 8.846], [-5.652, 7.819, 8.971], [-5.826, 3.85, 9.019], [1.831, 7.663, 9.005], [-0.012, 4.302, 9.95], [-0.318, 7.8, 10.03], [-3.701, 3.624, 10.048], [-4.616, 7.972, 11.248], [2.322, 7.053, 11.335], [-6.535, 4.073, 11.357], [-0.642, 5.984, 11.659], [-2.631, 2.117, 11.681], [-1.722, 9.047, 11.712], [-3.671, 5.198, 11.746], [0.339, 2.999, 11.801], [0.22, 7.973, 12.677], [-3.587, 9.851, 12.716], [-2.567, 6.968, 12.736], [1.17, 5.048, 12.763], [-1.686, 4.112, 12.771], [-4.495, 3.131, 12.783], [-0.744, 1.249, 12.791], [-5.523, 6.021, 12.803], [-4.565, 7.976, 14.391], [2.199, 6.98, 14.392], [-6.516, 4.078, 14.4], [-1.675, 8.949, 14.442], [-0.69, 6.025, 14.455], [-2.636, 2.157, 14.461], [0.26, 3.144, 14.478], [-3.587, 5.07, 14.48], [0.268, 7.961, 15.782], [-2.634, 7.008, 15.792], [-3.609, 9.899, 15.791], [-5.537, 6.03, 15.801], [-0.7, 1.18, 15.8], [-4.576, 3.132, 15.809], [-1.669, 4.095, 15.814], [1.245, 5.065, 15.81], [-6.508, 4.097, 17.283], [-1.668, 8.932, 17.286], [-2.636, 2.156, 17.291], [2.2, 6.998, 17.282], [-4.568, 7.961, 17.282], [-3.605, 5.07, 17.297], [-0.7, 6.032, 17.291], [0.268, 3.123, 17.295], [-3.602, 9.898, 18.735], [-2.636, 6.998, 18.739], [0.266, 7.963, 18.736], [1.236, 5.061, 18.741], [-5.539, 6.028, 18.746], [-4.574, 3.127, 18.738], [-1.67, 4.094, 18.741], [-0.701, 1.19, 18.741], [-6.507, 4.094, 20.188], [-1.666, 8.929, 20.187], [-2.639, 2.16, 20.18], [2.203, 6.995, 20.18], [-4.566, 7.962, 20.184], [-3.606, 5.063, 20.186], [-0.699, 6.029, 20.179], [0.263, 3.126, 20.181]]}, "structure_relaxed_in_r2scan": {"lattice_angstrom": [[3.869, 7.738, 0.0], [-7.738, 3.869, 0.0], [-4.084, 0.703, 36.269]], "species": ["Ru", "Ru", "Ru", "Ru", "Ru", "Ru", "Ru", "Ru", "Al", "Al", "Al", "Al", "Al", "Al", "Al", "Al", "Ru", "Ru", "Ru", "Ru", "Ru", "Ru", "Ru", "Ru", "P", "P", "P", "P", "P", "P", "Al", "Al", "Al", "Al", "Al", "Al", "P", "P", "P", "P", "P", "Al", "Al", "Al", "Al", "Al", "P", "P", "P", "P", "P", "Al", "Al", "Al", "Al", "Al", "P", "P", "P", "P", "P", "Al", "Al", "Al", "Al", "Al", "P", "P", "P", "P", "P", "Al", "Al", "Al", "Al", "Al", "P", "P", "P", "P", "P", "Al", "Al", "Al", "Al", "Al", "P", "P", "P", "P", "P", "Al", "Al", "Al", "Al", "Al", "P", "P", "P", "P", "P", "Al", "Al", "Al", "Al", "Al", "Al", "P", "P", "P", "P", "P", "Ru", "Ru", "Ru", "Ru", "Ru", "Ru", "Ru", "Ru", "Al", "Al", "Al", "Al", "Al", "Al", "Al", "Al", "Ru", "Ru", "Ru", "Ru", "Ru", "Ru", "Ru", "Ru", "Al", "Al", "Al", "Al", "Al", "Al", "Al", "Al", "Ru", "Ru", "Ru", "Ru", "Ru", "Ru", "Ru", "Ru", "Al", "Al", "Al", "Al", "Al", "Al", "Al", "Al"], "cartesian_positions_angstrom": [[-2.41, 8.222, -14.61], [-5.328, 7.271, -14.608], [0.489, 9.195, -14.609], [-0.491, 2.429, -14.607], [-4.355, 4.36, -14.61], [-3.384, 11.135, -14.612], [1.456, 6.292, -14.594], [-1.457, 5.333, -14.592], [-1.46, 10.144, -13.309], [-6.283, 5.348, -13.307], [-3.394, 6.315, -13.288], [-4.341, 9.18, -13.289], [-0.473, 7.251, -13.273], [0.471, 4.372, -13.273], [-2.427, 3.404, -13.257], [2.429, 8.22, -13.259], [0.462, 9.151, -11.598], [-4.394, 4.396, -11.598], [-3.342, 11.093, -11.596], [-0.46, 2.473, -11.592], [-5.303, 7.299, -11.519], [-2.435, 8.191, -11.52], [1.492, 6.24, -11.512], [-1.492, 5.38, -11.513], [-6.449, 5.284, -10.581], [-1.292, 10.207, -10.586], [0.342, 4.353, -10.46], [-0.345, 7.272, -10.466], [-3.514, 6.203, -10.374], [-4.222, 9.288, -10.371], [-2.393, 3.307, -10.142], [2.399, 8.312, -10.143], [-1.646, 5.968, -8.845], [1.652, 5.643, -8.842], [-2.406, 9.686, -8.678], [-5.329, 5.793, -8.674], [1.983, 7.728, -7.731], [-1.985, 3.886, -7.729], [-5.786, 7.691, -7.399], [-1.95, 7.788, -7.402], [-5.803, 3.869, -7.393], [0.079, 7.775, -6.201], [-3.809, 3.854, -6.167], [-3.868, 7.738, -6.063], [-0.061, 0.016, -6.168], [-0.079, 3.833, -6.201], [0.0, 9.673, -4.788], [-3.869, 5.804, -4.788], [-3.869, 9.673, -4.788], [0.0, 1.935, -4.788], [0.0, 5.804, -4.788], [1.935, 5.804, -3.42], [-1.935, 1.935, -3.42], [-1.935, 5.804, -3.42], [-1.935, 9.673, -3.42], [-5.804, 5.804, -3.42], [1.935, 7.738, -2.052], [-1.935, 3.869, -2.052], [-1.935, 7.738, -2.052], [-5.804, 3.869, -2.052], [1.935, 3.869, -2.052], [-3.869, 7.738, -0.684], [0.0, 0.0, -0.684], [0.0, 3.869, -0.684], [0.0, 7.738, -0.684], [-3.869, 3.869, -0.684], [-3.869, 9.673, 0.684], [0.0, 1.935, 0.684], [0.0, 5.804, 0.684], [-3.869, 1.935, 0.684], [-3.869, 5.804, 0.684], [-1.935, 5.804, 2.052], [-1.935, 9.673, 2.052], [-5.804, 5.804, 2.052], [1.935, 5.804, 2.052], [-1.935, 1.935, 2.052], [-1.935, 7.738, 3.42], [-5.804, 3.869, 3.42], [1.935, 3.869, 3.42], [1.935, 7.738, 3.42], [-1.935, 3.869, 3.42], [0.0, 3.869, 4.788], [0.0, 7.738, 4.788], [-3.869, 3.869, 4.788], [-3.869, 7.738, 4.788], [0.0, 0.0, 4.788], [0.037, 5.803, 6.142], [-3.887, 1.925, 6.195], [-3.939, 5.804, 6.129], [-3.876, 9.694, 6.143], [0.053, 1.913, 6.19], [-1.968, 5.907, 7.39], [-1.898, 1.831, 7.511], [1.963, 5.811, 7.554], [-1.995, 9.642, 7.581], [-5.776, 5.818, 7.654], [-1.894, 3.891, 8.617], [-2.274, 7.706, 8.841], [-5.664, 7.816, 9.0], [-5.836, 3.855, 9.034], [1.84, 7.667, 9.026], [-0.046, 4.264, 9.952], [-0.311, 7.825, 10.019], [-3.713, 3.643, 10.029], [-4.623, 7.962, 11.26], [2.326, 7.037, 11.353], [-6.552, 4.094, 11.368], [-0.619, 5.993, 11.652], [-2.625, 2.125, 11.7], [-1.743, 9.052, 11.7], [-3.669, 5.207, 11.724], [0.386, 2.977, 11.784], [0.224, 7.983, 12.675], [-3.592, 9.865, 12.74], [-2.557, 6.974, 12.717], [1.178, 5.044, 12.773], [-1.679, 4.112, 12.732], [-4.508, 3.132, 12.769], [-0.743, 1.263, 12.79], [-5.506, 6.019, 12.82], [-4.561, 7.971, 14.406], [2.199, 6.983, 14.402], [-6.51, 4.082, 14.415], [-1.67, 8.953, 14.447], [-0.69, 6.02, 14.456], [-2.638, 2.166, 14.465], [0.266, 3.15, 14.481], [-3.576, 5.062, 14.479], [0.27, 7.964, 15.763], [-2.625, 7.007, 15.78], [-3.605, 9.901, 15.792], [-5.532, 6.029, 15.796], [-0.7, 1.188, 15.789], [-4.57, 3.134, 15.801], [-1.663, 4.096, 15.805], [1.247, 5.068, 15.805], [-6.505, 4.102, 17.267], [-1.665, 8.93, 17.269], [-2.634, 2.155, 17.274], [2.201, 7.004, 17.265], [-4.561, 7.957, 17.267], [-3.602, 5.075, 17.28], [-0.698, 6.038, 17.273], [0.275, 3.123, 17.279], [-3.599, 9.902, 18.72], [-2.631, 7.0, 18.726], [0.267, 7.967, 18.717], [1.24, 5.062, 18.723], [-5.535, 6.031, 18.736], [-4.57, 3.13, 18.722], [-1.667, 4.099, 18.723], [-0.698, 1.192, 18.723], [-6.503, 4.1, 20.18], [-1.665, 8.929, 20.177], [-2.633, 2.163, 20.167], [2.202, 6.998, 20.166], [-4.559, 7.963, 20.176], [-3.605, 5.068, 20.177], [-0.694, 6.034, 20.171], [0.263, 3.127, 20.172]]}}, {"contact_face": "(100)", "contact_strains_percent": [1.8, 1.8], "area_angstrom2": 119.8, "formula": "Al118P74Ru65", "electron_barrier_eV": 0.89, "hole_barrier_eV": 1.37, "interface_energy_J_per_m2": 1.21, "rough_electron_barriers_at_the_semiconductors_upper_and_lower_faces_from_the_field_in_its_middle_eV": [0.97, 0.8], "k_mesh": [2, 2, 1], "largest_force_eV_per_angstrom": 0.06, "relaxation_settled": true, "thickest_mixed_layer_angstrom": 0.0, "contact_atoms": 117, "contact_atoms_over_3.6_angstrom_from_the_semiconductors": 66, "structure_from_the_learned_potential": {"lattice_angstrom": [[7.738, 7.738, 0.0], [-7.738, 7.738, 0.0], [2.484, 0.757, 36.226]], "species": ["Ru", "Ru", "Ru", "Ru", "Ru", "Ru", "Ru", "Ru", "Ru", "Ru", "Ru", "Ru", "Ru", "Al", "Al", "Al", "Al", "Al", "Al", "Al", "Al", "Al", "Al", "Al", "Al", "Al", "Ru", "Ru", "Ru", "Ru", "Ru", "Ru", "Ru", "Ru", "Ru", "Ru", "Ru", "Ru", "Ru", "P", "P", "P", "P", "P", "P", "P", "P", "P", "Al", "Al", "Al", "Al", "Al", "Al", "Al", "Al", "Al", "P", "P", "P", "P", "P", "P", "P", "P", "Al", "Al", "Al", "Al", "Al", "Al", "Al", "Al", "P", "P", "P", "P", "P", "P", "P", "P", "Al", "Al", "Al", "Al", "Al", "Al", "Al", "Al", "P", "P", "P", "P", "P", "P", "P", "P", "Al", "Al", "Al", "Al", "Al", "Al", "Al", "Al", "P", "P", "P", "P", "P", "P", "P", "P", "Al", "Al", "Al", "Al", "Al", "Al", "Al", "Al", "P", "P", "P", "P", "P", "P", "P", "P", "Al", "Al", "Al", "Al", "Al", "Al", "Al", "Al", "P", "P", "P", "P", "P", "P", "P", "P", "Al", "Al", "Al", "Al", "Al", "Al", "Al", "Al", "P", "P", "P", "P", "P", "P", "P", "P", "Al", "Al", "Al", "Al", "Al", "Al", "Al", "Al", "Al", "P", "P", "P", "P", "P", "P", "P", "P", "P", "Ru", "Ru", "Ru", "Ru", "Ru", "Ru", "Ru", "Ru", "Ru", "Ru", "Ru", "Ru", "Ru", "Al", "Al", "Al", "Al", "Al", "Al", "Al", "Al", "Al", "Al", "Al", "Al", "Al", "Ru", "Ru", "Ru", "Ru", "Ru", "Ru", "Ru", "Ru", "Ru", "Ru", "Ru", "Ru", "Ru", "Al", "Al", "Al", "Al", "Al", "Al", "Al", "Al", "Al", "Al", "Al", "Al", "Al", "Ru", "Ru", "Ru", "Ru", "Ru", "Ru", "Ru", "Ru", "Ru", "Ru", "Ru", "Ru", "Ru", "Al", "Al", "Al", "Al", "Al", "Al", "Al", "Al", "Al", "Al", "Al", "Al", "Al"], "cartesian_positions_angstrom": [[4.364, 9.329, -14.528], [1.392, 8.725, -14.511], [-3.978, 4.576, -14.514], [4.958, 6.366, -14.514], [-4.574, 7.553, -14.513], [0.793, 11.721, -14.509], [0.205, 14.695, -14.511], [1.983, 5.772, -14.494], [-1.003, 5.166, -14.5], [2.573, 2.809, -14.504], [-1.59, 8.145, -14.499], [-0.404, 2.216, -14.51], [-2.181, 11.128, -14.495], [2.574, 10.508, -13.199], [-6.36, 8.77, -13.181], [-2.787, 6.358, -13.159], [-3.375, 9.344, -13.157], [6.175, 8.14, -13.181], [3.771, 4.594, -13.154], [0.19, 6.949, -13.14], [-0.995, 12.92, -13.144], [-0.387, 9.921, -13.14], [1.974, 13.509, -13.11], [0.776, 4.005, -13.094], [-2.212, 3.389, -13.1], [3.178, 7.537, -13.069], [4.407, 9.33, -11.548], [-4.041, 4.588, -11.459], [0.776, 11.66, -11.453], [1.287, 8.762, -11.442], [-4.554, 7.618, -11.468], [1.958, 5.744, -11.403], [2.65, 2.808, -11.429], [-1.06, 5.253, -11.412], [-0.425, 2.128, -11.467], [5.092, 6.329, -11.428], [-1.617, 8.185, -11.397], [0.22, 14.714, -11.412], [-2.178, 11.119, -11.388], [2.742, 10.46, -10.544], [-6.423, 8.758, -10.501], [-2.986, 6.304, -10.42], [3.78, 4.718, -10.379], [-0.786, 12.938, -10.394], [0.236, 6.924, -10.348], [-3.433, 9.33, -10.334], [-0.345, 9.95, -10.334], [5.966, 8.221, -10.32], [0.722, 3.902, -10.185], [-2.17, 3.351, -10.056], [1.96, 13.502, -9.744], [2.167, 5.964, -8.924], [5.454, 5.682, -8.717], [-1.471, 5.931, -8.732], [1.572, 9.701, -8.71], [-1.891, 9.667, -8.607], [-5.286, 9.583, -8.672], [5.9, 7.757, -7.717], [1.771, 3.903, -7.623], [-2.027, 3.862, -7.656], [1.792, 11.793, -7.643], [-5.643, 7.529, -7.605], [2.066, 7.777, -7.447], [-1.805, 7.754, -7.32], [-2.051, 11.578, -7.32], [0.1, -0.02, -6.266], [-0.131, 3.836, -6.181], [-3.979, 3.898, -6.248], [-3.851, 7.699, -6.121], [3.733, 3.869, -6.089], [4.045, 7.783, -6.179], [0.131, 7.737, -6.057], [-0.0, 11.64, -6.129], [0.0, 1.935, -4.788], [0.0, 5.804, -4.788], [-3.869, 5.804, -4.788], [-3.869, 9.673, -4.788], [3.869, 5.804, -4.788], [3.869, 9.673, -4.788], [0.0, 9.673, -4.788], [0.0, 13.542, -4.788], [1.935, 13.542, -3.42], [1.935, 1.935, -3.42], [5.804, 9.673, -3.42], [-1.935, 5.804, -3.42], [-1.935, 9.673, -3.42], [-1.935, 13.542, -3.42], [1.935, 5.804, -3.42], [1.935, 9.673, -3.42], [-5.804, 7.738, -2.052], [1.935, 3.869, -2.052], [-1.935, 3.869, -2.052], [-1.935, 7.738, -2.052], [-1.935, 11.608, -2.052], [5.804, 7.738, -2.052], [1.935, 7.738, -2.052], [1.935, 11.608, -2.052], [-3.869, 3.869, -0.684], [-3.869, 7.738, -0.684], [0.0, 0.0, -0.684], [0.0, 3.869, -0.684], [0.0, 7.738, -0.684], [0.0, 11.608, -0.684], [3.869, 3.869, -0.684], [3.869, 7.738, -0.684], [-3.869, 5.804, 0.684], [-3.869, 9.673, 0.684], [0.0, 1.935, 0.684], [0.0, 5.804, 0.684], [0.0, 9.673, 0.684], [0.0, 13.542, 0.684], [3.869, 5.804, 0.684], [3.869, 9.673, 0.684], [5.804, 9.673, 2.052], [-1.935, 5.804, 2.052], [-5.804, 5.804, 2.052], [1.935, 1.935, 2.052], [1.935, 5.804, 2.052], [1.935, 9.673, 2.052], [-1.935, 9.673, 2.052], [5.804, 5.804, 2.052], [-1.935, 3.869, 3.42], [-1.935, 7.738, 3.42], [-5.804, 7.738, 3.42], [1.935, 3.869, 3.42], [1.935, 7.738, 3.42], [1.935, 11.608, 3.42], [-1.935, 11.608, 3.42], [5.804, 7.738, 3.42], [0.0, 0.0, 4.788], [0.0, 3.869, 4.788], [-3.869, 3.869, 4.788], [-3.869, 7.738, 4.788], [3.869, 3.869, 4.788], [3.869, 7.738, 4.788], [0.0, 7.738, 4.788], [0.0, 11.608, 4.788], [-0.09, 1.93, 6.161], [-0.003, 5.793, 6.184], [-3.81, 5.76, 6.166], [-3.95, 9.691, 6.089], [3.81, 5.834, 6.19], [3.942, 9.681, 6.221], [0.09, 9.669, 6.11], [-0.017, 13.548, 6.21], [-1.939, 9.725, 7.261], [1.842, 1.968, 7.464], [1.99, 13.385, 7.496], [5.73, 5.965, 7.564], [2.004, 9.617, 7.555], [-1.899, 5.744, 7.612], [1.888, 5.726, 7.622], [-1.901, 2.046, 7.736], [-5.631, 7.673, 8.627], [-2.056, 11.622, 8.612], [-1.863, 7.883, 8.652], [2.078, 7.7, 8.964], [1.709, 3.768, 8.981], [1.849, 11.467, 9.001], [-1.813, 3.94, 9.154], [5.961, 7.865, 9.176], [-3.924, 11.321, 9.948], [0.026, 8.306, 9.96], [-3.752, 7.826, 9.986], [-0.248, 11.753, 10.054], [-7.367, 7.456, 10.12], [0.18, 4.014, 11.072], [2.667, 7.741, 11.33], [-2.687, 3.634, 11.347], [2.232, 10.76, 11.337], [5.536, 8.351, 11.524], [-3.875, 9.535, 11.63], [-0.853, 10.032, 11.64], [-1.47, 13.141, 11.637], [1.494, 13.624, 11.674], [0.888, 1.344, 11.714], [-3.25, 6.396, 11.723], [3.243, 4.904, 11.737], [-0.225, 6.929, 11.753], [3.905, 9.482, 12.673], [0.257, 11.88, 12.695], [0.825, 8.884, 12.708], [-2.656, 11.286, 12.71], [-0.287, 14.877, 12.713], [-0.902, 2.308, 12.714], [-2.125, 8.341, 12.74], [-5.058, 7.755, 12.744], [4.552, 6.535, 12.731], [2.175, 2.948, 12.772], [1.507, 5.885, 12.783], [-4.501, 4.818, 12.81], [-1.49, 5.38, 12.809], [2.684, 7.736, 14.377], [2.09, 10.663, 14.384], [-2.694, 3.526, 14.395], [0.29, 4.136, 14.404], [5.655, 8.354, 14.442], [-1.471, 13.086, 14.447], [0.883, 1.202, 14.451], [1.487, 13.673, 14.455], [-0.877, 10.087, 14.456], [-3.867, 9.51, 14.467], [-0.291, 7.126, 14.467], [-3.274, 6.514, 14.472], [3.297, 4.751, 14.482], [0.308, 11.877, 15.794], [4.47, 6.544, 15.793], [-0.295, 14.876, 15.797], [3.862, 9.504, 15.796], [-2.664, 11.295, 15.804], [0.907, 8.904, 15.806], [-2.081, 8.308, 15.809], [-5.064, 7.721, 15.81], [1.494, 5.936, 15.807], [-4.468, 4.722, 15.813], [2.083, 2.97, 15.815], [-0.898, 2.377, 15.811], [-1.487, 5.32, 15.818], [-2.687, 3.547, 17.301], [-3.277, 6.521, 17.306], [1.488, 13.669, 17.303], [0.895, 1.177, 17.305], [0.303, 4.154, 17.303], [-0.295, 7.12, 17.307], [-0.885, 10.097, 17.307], [-3.866, 9.508, 17.308], [3.283, 4.752, 17.308], [2.682, 7.715, 17.297], [2.083, 10.69, 17.302], [-1.481, 13.081, 17.3], [5.654, 8.319, 17.302], [-1.488, 5.334, 18.763], [-2.082, 8.312, 18.76], [-5.058, 7.718, 18.76], [2.085, 2.962, 18.76], [1.49, 5.932, 18.766], [0.896, 8.906, 18.767], [0.3, 11.884, 18.763], [-2.674, 11.294, 18.761], [4.468, 6.53, 18.761], [3.868, 9.499, 18.762], [-4.466, 4.738, 18.765], [-0.296, 14.863, 18.757], [-0.892, 2.361, 18.756], [-2.68, 3.544, 20.211], [-3.272, 6.526, 20.218], [1.488, 13.67, 20.217], [0.902, 1.173, 20.211], [0.294, 4.146, 20.223], [-0.298, 7.123, 20.219], [-0.893, 10.101, 20.221], [-3.869, 9.513, 20.213], [3.277, 4.75, 20.226], [2.677, 7.709, 20.222], [2.085, 10.69, 20.223], [-1.485, 13.078, 20.217], [5.657, 8.308, 20.224]]}, "structure_relaxed_in_r2scan": {"lattice_angstrom": [[7.738, 7.738, 0.0], [-7.738, 7.738, 0.0], [2.498, 0.746, 36.252]], "species": ["Ru", "Ru", "Ru", "Ru", "Ru", "Ru", "Ru", "Ru", "Ru", "Ru", "Ru", "Ru", "Ru", "Al", "Al", "Al", "Al", "Al", "Al", "Al", "Al", "Al", "Al", "Al", "Al", "Al", "Ru", "Ru", "Ru", "Ru", "Ru", "Ru", "Ru", "Ru", "Ru", "Ru", "Ru", "Ru", "Ru", "P", "P", "P", "P", "P", "P", "P", "P", "P", "Al", "Al", "Al", "Al", "Al", "Al", "Al", "Al", "Al", "P", "P", "P", "P", "P", "P", "P", "P", "Al", "Al", "Al", "Al", "Al", "Al", "Al", "Al", "P", "P", "P", "P", "P", "P", "P", "P", "Al", "Al", "Al", "Al", "Al", "Al", "Al", "Al", "P", "P", "P", "P", "P", "P", "P", "P", "Al", "Al", "Al", "Al", "Al", "Al", "Al", "Al", "P", "P", "P", "P", "P", "P", "P", "P", "Al", "Al", "Al", "Al", "Al", "Al", "Al", "Al", "P", "P", "P", "P", "P", "P", "P", "P", "Al", "Al", "Al", "Al", "Al", "Al", "Al", "Al", "P", "P", "P", "P", "P", "P", "P", "P", "Al", "Al", "Al", "Al", "Al", "Al", "Al", "Al", "P", "P", "P", "P", "P", "P", "P", "P", "Al", "Al", "Al", "Al", "Al", "Al", "Al", "Al", "Al", "P", "P", "P", "P", "P", "P", "P", "P", "P", "Ru", "Ru", "Ru", "Ru", "Ru", "Ru", "Ru", "Ru", "Ru", "Ru", "Ru", "Ru", "Ru", "Al", "Al", "Al", "Al", "Al", "Al", "Al", "Al", "Al", "Al", "Al", "Al", "Al", "Ru", "Ru", "Ru", "Ru", "Ru", "Ru", "Ru", "Ru", "Ru", "Ru", "Ru", "Ru", "Ru", "Al", "Al", "Al", "Al", "Al", "Al", "Al", "Al", "Al", "Al", "Al", "Al", "Al", "Ru", "Ru", "Ru", "Ru", "Ru", "Ru", "Ru", "Ru", "Ru", "Ru", "Ru", "Ru", "Ru", "Al", "Al", "Al", "Al", "Al", "Al", "Al", "Al", "Al", "Al", "Al", "Al", "Al"], "cartesian_positions_angstrom": [[4.359, 9.349, -14.568], [1.378, 8.749, -14.536], [-3.982, 4.598, -14.547], [4.944, 6.386, -14.552], [-4.58, 7.57, -14.54], [0.779, 11.744, -14.534], [0.206, 14.705, -14.546], [1.975, 5.798, -14.52], [-1.011, 5.183, -14.528], [2.565, 2.821, -14.533], [-1.596, 8.172, -14.52], [-0.412, 2.244, -14.545], [-2.187, 11.137, -14.519], [2.564, 10.531, -13.229], [-6.366, 8.789, -13.214], [-2.788, 6.378, -13.183], [-3.386, 9.355, -13.181], [6.178, 8.153, -13.232], [3.762, 4.611, -13.182], [0.177, 6.968, -13.159], [-1.01, 12.938, -13.182], [-0.39, 9.942, -13.157], [1.975, 13.522, -13.143], [0.778, 4.038, -13.133], [-2.227, 3.412, -13.137], [3.169, 7.557, -13.113], [4.407, 9.354, -11.601], [-4.046, 4.601, -11.483], [0.786, 11.682, -11.468], [1.29, 8.77, -11.473], [-4.572, 7.647, -11.482], [1.96, 5.769, -11.429], [2.658, 2.842, -11.477], [-1.072, 5.26, -11.453], [-0.431, 2.153, -11.528], [5.076, 6.343, -11.512], [-1.629, 8.192, -11.413], [0.202, 14.743, -11.444], [-2.182, 11.145, -11.416], [2.748, 10.477, -10.556], [-6.443, 8.785, -10.513], [-3.005, 6.325, -10.419], [3.796, 4.76, -10.373], [-0.804, 12.946, -10.426], [0.212, 6.942, -10.362], [-3.465, 9.364, -10.338], [-0.343, 9.967, -10.365], [6.002, 8.204, -10.445], [0.706, 3.92, -10.26], [-2.176, 3.36, -10.082], [1.961, 13.503, -9.686], [2.138, 5.95, -8.934], [5.504, 5.716, -8.69], [-1.508, 5.979, -8.728], [1.586, 9.716, -8.716], [-1.9, 9.674, -8.636], [-5.361, 9.546, -8.65], [5.878, 7.787, -7.68], [1.79, 3.89, -7.626], [-2.022, 3.887, -7.69], [1.815, 11.796, -7.638], [-5.673, 7.498, -7.576], [2.062, 7.775, -7.466], [-1.814, 7.784, -7.306], [-2.036, 11.582, -7.327], [0.06, -0.03, -6.25], [-0.128, 3.836, -6.202], [-3.958, 3.896, -6.247], [-3.863, 7.699, -6.12], [3.743, 3.868, -6.093], [4.041, 7.774, -6.171], [0.134, 7.739, -6.064], [0.011, 11.641, -6.131], [0.0, 1.935, -4.788], [0.0, 5.804, -4.788], [-3.869, 5.804, -4.788], [-3.869, 9.673, -4.788], [3.869, 5.804, -4.788], [3.869, 9.673, -4.788], [0.0, 9.673, -4.788], [0.0, 13.542, -4.788], [1.935, 13.542, -3.42], [1.935, 1.935, -3.42], [5.804, 9.673, -3.42], [-1.935, 5.804, -3.42], [-1.935, 9.673, -3.42], [-1.935, 13.542, -3.42], [1.935, 5.804, -3.42], [1.935, 9.673, -3.42], [-5.804, 7.738, -2.052], [1.935, 3.869, -2.052], [-1.935, 3.869, -2.052], [-1.935, 7.738, -2.052], [-1.935, 11.608, -2.052], [5.804, 7.738, -2.052], [1.935, 7.738, -2.052], [1.935, 11.608, -2.052], [-3.869, 3.869, -0.684], [-3.869, 7.738, -0.684], [0.0, 0.0, -0.684], [0.0, 3.869, -0.684], [0.0, 7.738, -0.684], [0.0, 11.608, -0.684], [3.869, 3.869, -0.684], [3.869, 7.738, -0.684], [-3.869, 5.804, 0.684], [-3.869, 9.673, 0.684], [0.0, 1.935, 0.684], [0.0, 5.804, 0.684], [0.0, 9.673, 0.684], [0.0, 13.542, 0.684], [3.869, 5.804, 0.684], [3.869, 9.673, 0.684], [5.804, 9.673, 2.052], [-1.935, 5.804, 2.052], [-5.804, 5.804, 2.052], [1.935, 1.935, 2.052], [1.935, 5.804, 2.052], [1.935, 9.673, 2.052], [-1.935, 9.673, 2.052], [5.804, 5.804, 2.052], [-1.935, 3.869, 3.42], [-1.935, 7.738, 3.42], [-5.804, 7.738, 3.42], [1.935, 3.869, 3.42], [1.935, 7.738, 3.42], [1.935, 11.608, 3.42], [-1.935, 11.608, 3.42], [5.804, 7.738, 3.42], [0.0, 0.0, 4.788], [0.0, 3.869, 4.788], [-3.869, 3.869, 4.788], [-3.869, 7.738, 4.788], [3.869, 3.869, 4.788], [3.869, 7.738, 4.788], [0.0, 7.738, 4.788], [0.0, 11.608, 4.788], [-0.086, 1.935, 6.145], [0.001, 5.794, 6.182], [-3.824, 5.762, 6.166], [-3.956, 9.692, 6.093], [3.812, 5.825, 6.173], [3.936, 9.681, 6.217], [0.092, 9.667, 6.116], [-0.009, 13.538, 6.184], [-1.942, 9.733, 7.265], [1.835, 1.965, 7.465], [1.977, 13.383, 7.503], [5.744, 5.966, 7.524], [2.001, 9.621, 7.57], [-1.907, 5.726, 7.601], [1.897, 5.75, 7.617], [-1.892, 2.011, 7.72], [-5.671, 7.674, 8.634], [-2.057, 11.64, 8.616], [-1.897, 7.864, 8.632], [2.058, 7.712, 8.995], [1.699, 3.789, 8.966], [1.853, 11.472, 9.018], [-1.806, 3.92, 9.16], [5.929, 7.806, 9.096], [-3.939, 11.344, 9.944], [-0.024, 8.277, 9.949], [-3.784, 7.805, 9.984], [-0.237, 11.796, 10.053], [-7.451, 7.469, 10.104], [0.132, 4.022, 10.992], [2.678, 7.739, 11.349], [-2.704, 3.628, 11.344], [2.221, 10.744, 11.361], [5.561, 8.382, 11.617], [-3.854, 9.544, 11.619], [-0.82, 10.04, 11.623], [-1.486, 13.164, 11.658], [1.481, 13.632, 11.643], [0.899, 1.339, 11.712], [-3.228, 6.381, 11.712], [3.227, 4.926, 11.726], [-0.205, 6.918, 11.754], [3.898, 9.502, 12.721], [0.266, 11.902, 12.706], [0.837, 8.886, 12.738], [-2.632, 11.298, 12.708], [-0.309, 14.891, 12.74], [-0.895, 2.34, 12.724], [-2.106, 8.346, 12.728], [-5.075, 7.75, 12.725], [4.539, 6.545, 12.758], [2.186, 2.953, 12.762], [1.518, 5.895, 12.812], [-4.505, 4.835, 12.797], [-1.483, 5.373, 12.801], [2.679, 7.735, 14.401], [2.083, 10.671, 14.398], [-2.689, 3.537, 14.407], [0.306, 4.146, 14.417], [5.66, 8.356, 14.456], [-1.474, 13.089, 14.466], [0.901, 1.202, 14.456], [1.492, 13.687, 14.458], [-0.88, 10.09, 14.457], [-3.864, 9.514, 14.461], [-0.29, 7.138, 14.48], [-3.264, 6.526, 14.472], [3.304, 4.747, 14.49], [0.312, 11.888, 15.792], [4.473, 6.548, 15.807], [-0.288, 14.881, 15.804], [3.864, 9.511, 15.81], [-2.662, 11.294, 15.809], [0.909, 8.913, 15.817], [-2.081, 8.318, 15.817], [-5.052, 7.727, 15.808], [1.499, 5.941, 15.822], [-4.463, 4.734, 15.813], [2.09, 2.969, 15.818], [-0.885, 2.38, 15.812], [-1.483, 5.329, 15.823], [-2.681, 3.552, 17.298], [-3.268, 6.527, 17.304], [1.494, 13.676, 17.3], [0.902, 1.181, 17.305], [0.308, 4.157, 17.299], [-0.293, 7.13, 17.309], [-0.878, 10.102, 17.307], [-3.862, 9.513, 17.308], [3.287, 4.755, 17.308], [2.685, 7.723, 17.302], [2.086, 10.699, 17.302], [-1.478, 13.084, 17.3], [5.659, 8.328, 17.3], [-1.481, 5.338, 18.762], [-2.077, 8.318, 18.765], [-5.051, 7.721, 18.761], [2.092, 2.971, 18.762], [1.496, 5.938, 18.77], [0.903, 8.914, 18.772], [0.303, 11.894, 18.765], [-2.669, 11.301, 18.762], [4.473, 6.537, 18.765], [3.871, 9.506, 18.767], [-4.462, 4.747, 18.766], [-0.293, 14.87, 18.759], [-0.891, 2.368, 18.757], [-2.678, 3.554, 20.218], [-3.262, 6.526, 20.222], [1.486, 13.674, 20.221], [0.913, 1.18, 20.211], [0.298, 4.154, 20.225], [-0.288, 7.133, 20.226], [-0.888, 10.107, 20.227], [-3.866, 9.518, 20.217], [3.288, 4.758, 20.23], [2.68, 7.716, 20.233], [2.09, 10.702, 20.23], [-1.479, 13.08, 20.225], [5.658, 8.32, 20.227]]}}, {"contact_face": "(100)", "contact_strains_percent": [-3.3, -3.3], "area_angstrom2": 74.9, "formula": "Al79P46Ru45", "electron_barrier_eV": 0.94, "hole_barrier_eV": 1.32, "interface_energy_J_per_m2": 1.23, "rough_electron_barriers_at_the_semiconductors_upper_and_lower_faces_from_the_field_in_its_middle_eV": [1.09, 0.79], "depth_of_the_deepest_atom_whose_bonding_differs_from_the_bulks_angstrom": 4.2, "k_mesh": [4, 4, 1], "largest_force_eV_per_angstrom": 0.056, "relaxation_settled": true, "thickest_mixed_layer_angstrom": 0.0, "contact_atoms": 81, "contact_atoms_over_3.6_angstrom_from_the_semiconductors": 45, "structure_from_the_learned_potential": {"lattice_angstrom": [[3.869, 7.738, 0.0], [-7.738, 3.869, 0.0], [-0.222, 0.677, 36.872]], "species": ["Ru", "Ru", "Ru", "Ru", "Ru", "Ru", "Ru", "Ru", "Ru", "Al", "Al", "Al", "Al", "Al", "Al", "Al", "Al", "Al", "Ru", "Ru", "Ru", "Ru", "Ru", "Ru", "Ru", "Ru", "Ru", "P", "P", "P", "P", "P", "Al", "Al", "Al", "Al", "Al", "Al", "Al", "P", "P", "P", "P", "P", "Al", "Al", "Al", "Al", "Al", "P", "P", "P", "P", "P", "Al", "Al", "Al", "Al", "Al", "P", "P", "P", "P", "P", "Al", "Al", "Al", "Al", "Al", "P", "P", "P", "P", "P", "Al", "Al", "Al", "Al", "Al", "P", "P", "P", "P", "P", "Al", "Al", "Al", "Al", "Al", "P", "P", "P", "P", "P", "Al", "Al", "Al", "Al", "Al", "P", "P", "P", "P", "P", "Al", "Al", "Al", "Al", "Al", "Al", "P", "P", "P", "P", "P", "P", "Ru", "Ru", "Ru", "Ru", "Ru", "Ru", "Ru", "Ru", "Ru", "Al", "Al", "Al", "Al", "Al", "Al", "Al", "Al", "Al", "Ru", "Ru", "Ru", "Ru", "Ru", "Ru", "Ru", "Ru", "Ru", "Al", "Al", "Al", "Al", "Al", "Al", "Al", "Al", "Al", "Ru", "Ru", "Ru", "Ru", "Ru", "Ru", "Ru", "Ru", "Ru", "Al", "Al", "Al", "Al", "Al", "Al", "Al", "Al", "Al"], "cartesian_positions_angstrom": [[-2.81, 4.265, -14.629], [-5.383, 5.565, -14.6], [-1.515, 6.87, -14.627], [-2.783, 10.733, -14.616], [2.359, 8.161, -14.617], [-0.22, 2.985, -14.604], [-4.082, 8.145, -14.601], [1.075, 5.568, -14.605], [-0.219, 9.456, -14.606], [-3.452, 6.174, -13.156], [0.428, 1.044, -13.132], [-0.892, 4.924, -13.165], [3.03, 6.236, -13.156], [0.418, 7.532, -13.156], [-4.735, 3.646, -13.072], [1.72, 3.613, -13.084], [-2.13, 8.818, -13.088], [-2.165, 2.345, -13.075], [-5.408, 5.558, -11.291], [-4.035, 8.114, -11.496], [-2.815, 4.312, -11.45], [-0.25, 3.0, -11.458], [-1.486, 6.822, -11.51], [1.082, 5.621, -11.504], [-2.834, 10.752, -11.441], [2.352, 8.132, -11.43], [-0.203, 9.435, -11.383], [-0.811, 4.896, -10.366], [-3.477, 6.216, -10.295], [-4.622, 9.975, -10.339], [0.358, 7.548, -10.315], [0.298, 1.115, -10.271], [1.738, 3.768, -10.119], [-4.797, 3.515, -9.911], [-2.123, 8.736, -9.911], [-2.151, 2.397, -9.794], [1.534, 6.197, -8.665], [-2.009, 5.773, -8.52], [1.689, 1.706, -8.533], [1.826, 3.935, -7.62], [-5.656, 3.608, -7.505], [-1.915, 7.896, -7.58], [-1.996, 3.665, -7.552], [1.948, 8.07, -7.462], [0.042, 7.79, -6.16], [-3.822, 3.839, -6.105], [-3.849, 7.763, -6.2], [-0.003, -0.023, -6.182], [-0.102, 3.85, -6.153], [0.0, 9.673, -4.788], [-3.869, 5.804, -4.788], [-3.869, 9.673, -4.788], [0.0, 1.935, -4.788], [0.0, 5.804, -4.788], [1.935, 5.804, -3.42], [-1.935, 1.935, -3.42], [-1.935, 5.804, -3.42], [-1.935, 9.673, -3.42], [-5.804, 5.804, -3.42], [1.935, 7.738, -2.052], [-1.935, 3.869, -2.052], [-1.935, 7.738, -2.052], [-5.804, 3.869, -2.052], [1.935, 3.869, -2.052], [-3.869, 7.738, -0.684], [0.0, 0.0, -0.684], [0.0, 3.869, -0.684], [0.0, 7.738, -0.684], [-3.869, 3.869, -0.684], [-3.869, 9.673, 0.684], [0.0, 1.935, 0.684], [0.0, 5.804, 0.684], [-3.869, 1.935, 0.684], [-3.869, 5.804, 0.684], [-1.935, 5.804, 2.052], [-1.935, 9.673, 2.052], [-5.804, 5.804, 2.052], [1.935, 5.804, 2.052], [-1.935, 1.935, 2.052], [-1.935, 7.738, 3.42], [-5.804, 3.869, 3.42], [1.935, 3.869, 3.42], [1.935, 7.738, 3.42], [-1.935, 3.869, 3.42], [0.0, 3.869, 4.788], [0.0, 7.738, 4.788], [-3.869, 3.869, 4.788], [-3.869, 7.738, 4.788], [0.0, 0.0, 4.788], [-0.05, 5.767, 6.166], [-3.85, 1.962, 6.098], [-3.924, 5.795, 6.186], [-3.817, 9.677, 6.164], [0.025, 1.944, 6.206], [1.94, 5.793, 7.442], [-1.836, 9.77, 7.511], [-1.972, 2.009, 7.509], [-2.016, 5.598, 7.571], [-5.801, 5.891, 7.665], [-1.856, 7.698, 8.632], [1.822, 7.73, 8.702], [-1.898, 3.728, 9.02], [-5.744, 3.943, 9.04], [1.991, 4.063, 9.06], [-0.076, 7.086, 9.971], [-0.141, 0.243, 10.001], [-3.582, 8.204, 10.04], [-2.339, 3.163, 11.3], [-4.956, 4.268, 11.362], [1.464, 4.239, 11.407], [-1.015, 5.552, 11.685], [-2.374, 9.521, 11.762], [0.199, 1.811, 11.744], [-3.751, 6.778, 11.822], [2.792, 6.798, 11.828], [0.243, 8.33, 11.839], [-1.716, 7.536, 12.915], [-2.972, 4.987, 12.916], [0.856, 6.274, 12.907], [-4.324, 2.411, 12.92], [-1.703, 1.101, 12.921], [-0.431, 3.685, 12.928], [-6.926, 3.656, 12.955], [-5.625, 6.195, 12.945], [-4.289, 8.784, 12.951], [1.484, 4.292, 14.581], [-2.359, 3.031, 14.59], [-4.944, 4.331, 14.602], [0.205, 8.195, 14.626], [-2.364, 9.476, 14.629], [2.792, 6.907, 14.637], [-1.094, 5.599, 14.636], [-3.654, 6.864, 14.649], [0.203, 1.742, 14.674], [0.852, 6.245, 16.09], [-4.302, 2.39, 16.099], [-4.312, 8.822, 16.096], [-1.726, 7.539, 16.108], [-1.734, 1.097, 16.112], [-3.016, 4.948, 16.116], [-0.439, 3.674, 16.116], [-5.596, 6.248, 16.117], [-6.88, 3.67, 16.116], [-3.662, 6.894, 17.652], [-1.081, 5.607, 17.653], [1.496, 4.318, 17.647], [-4.952, 4.315, 17.657], [-2.372, 3.022, 17.658], [0.204, 1.735, 17.656], [-2.374, 9.471, 17.646], [0.205, 8.182, 17.647], [2.783, 6.89, 17.643], [-3.016, 4.959, 19.185], [-0.436, 3.672, 19.186], [-5.599, 6.253, 19.188], [-4.309, 2.376, 19.183], [-1.73, 1.085, 19.185], [-6.89, 3.666, 19.18], [-1.729, 7.539, 19.183], [0.853, 6.248, 19.185], [-4.31, 8.829, 19.181], [-3.668, 6.894, 20.716], [-1.083, 5.603, 20.722], [1.496, 4.315, 20.729], [-4.958, 4.315, 20.705], [-2.372, 3.021, 20.711], [0.204, 1.733, 20.714], [-2.377, 9.475, 20.717], [0.204, 8.183, 20.722], [2.787, 6.89, 20.725]]}, "structure_relaxed_in_r2scan": {"lattice_angstrom": [[3.869, 7.738, 0.0], [-7.738, 3.869, 0.0], [-0.21, 0.685, 36.975]], "species": ["Ru", "Ru", "Ru", "Ru", "Ru", "Ru", "Ru", "Ru", "Ru", "Al", "Al", "Al", "Al", "Al", "Al", "Al", "Al", "Al", "Ru", "Ru", "Ru", "Ru", "Ru", "Ru", "Ru", "Ru", "Ru", "P", "P", "P", "P", "P", "Al", "Al", "Al", "Al", "Al", "Al", "Al", "P", "P", "P", "P", "P", "Al", "Al", "Al", "Al", "Al", "P", "P", "P", "P", "P", "Al", "Al", "Al", "Al", "Al", "P", "P", "P", "P", "P", "Al", "Al", "Al", "Al", "Al", "P", "P", "P", "P", "P", "Al", "Al", "Al", "Al", "Al", "P", "P", "P", "P", "P", "Al", "Al", "Al", "Al", "Al", "P", "P", "P", "P", "P", "Al", "Al", "Al", "Al", "Al", "P", "P", "P", "P", "P", "Al", "Al", "Al", "Al", "Al", "Al", "P", "P", "P", "P", "P", "P", "Ru", "Ru", "Ru", "Ru", "Ru", "Ru", "Ru", "Ru", "Ru", "Al", "Al", "Al", "Al", "Al", "Al", "Al", "Al", "Al", "Ru", "Ru", "Ru", "Ru", "Ru", "Ru", "Ru", "Ru", "Ru", "Al", "Al", "Al", "Al", "Al", "Al", "Al", "Al", "Al", "Ru", "Ru", "Ru", "Ru", "Ru", "Ru", "Ru", "Ru", "Ru", "Al", "Al", "Al", "Al", "Al", "Al", "Al", "Al", "Al"], "cartesian_positions_angstrom": [[-2.823, 4.246, -14.658], [-5.392, 5.55, -14.635], [-1.528, 6.864, -14.663], [-2.786, 10.721, -14.648], [2.351, 8.152, -14.659], [-0.228, 2.968, -14.638], [-4.086, 8.132, -14.633], [1.07, 5.552, -14.652], [-0.227, 9.448, -14.648], [-3.466, 6.154, -13.143], [0.425, 1.032, -13.115], [-0.902, 4.911, -13.17], [3.024, 6.23, -13.158], [0.411, 7.523, -13.163], [-4.747, 3.636, -13.05], [1.712, 3.589, -13.09], [-2.13, 8.817, -13.079], [-2.175, 2.329, -13.067], [-5.409, 5.548, -11.269], [-4.045, 8.106, -11.525], [-2.809, 4.306, -11.462], [-0.257, 2.978, -11.484], [-1.499, 6.82, -11.53], [1.065, 5.598, -11.585], [-2.849, 10.745, -11.438], [2.342, 8.11, -11.431], [-0.206, 9.424, -11.404], [-0.799, 4.885, -10.361], [-3.467, 6.216, -10.269], [-4.649, 9.957, -10.325], [0.354, 7.519, -10.312], [0.286, 1.095, -10.229], [1.712, 3.795, -10.132], [-4.77, 3.496, -9.925], [-2.137, 8.742, -9.921], [-2.14, 2.373, -9.78], [1.544, 6.252, -8.638], [-1.992, 5.76, -8.494], [1.761, 1.711, -8.566], [1.83, 3.935, -7.623], [-5.663, 3.607, -7.509], [-1.917, 7.895, -7.588], [-1.994, 3.648, -7.549], [1.951, 8.108, -7.418], [0.026, 7.795, -6.155], [-3.826, 3.837, -6.114], [-3.845, 7.76, -6.207], [0.02, -0.014, -6.182], [-0.1, 3.846, -6.159], [0.0, 9.673, -4.788], [-3.869, 5.804, -4.788], [-3.869, 9.673, -4.788], [0.0, 1.935, -4.788], [0.0, 5.804, -4.788], [1.935, 5.804, -3.42], [-1.935, 1.935, -3.42], [-1.935, 5.804, -3.42], [-1.935, 9.673, -3.42], [-5.804, 5.804, -3.42], [1.935, 7.738, -2.052], [-1.935, 3.869, -2.052], [-1.935, 7.738, -2.052], [-5.804, 3.869, -2.052], [1.935, 3.869, -2.052], [-3.869, 7.738, -0.684], [0.0, 0.0, -0.684], [0.0, 3.869, -0.684], [0.0, 7.738, -0.684], [-3.869, 3.869, -0.684], [-3.869, 9.673, 0.684], [0.0, 1.935, 0.684], [0.0, 5.804, 0.684], [-3.869, 1.935, 0.684], [-3.869, 5.804, 0.684], [-1.935, 5.804, 2.052], [-1.935, 9.673, 2.052], [-5.804, 5.804, 2.052], [1.935, 5.804, 2.052], [-1.935, 1.935, 2.052], [-1.935, 7.738, 3.42], [-5.804, 3.869, 3.42], [1.935, 3.869, 3.42], [1.935, 7.738, 3.42], [-1.935, 3.869, 3.42], [0.0, 3.869, 4.788], [0.0, 7.738, 4.788], [-3.869, 3.869, 4.788], [-3.869, 7.738, 4.788], [0.0, 0.0, 4.788], [-0.044, 5.763, 6.157], [-3.848, 1.966, 6.093], [-3.932, 5.794, 6.182], [-3.821, 9.682, 6.156], [0.035, 1.946, 6.2], [1.943, 5.785, 7.443], [-1.84, 9.802, 7.495], [-1.963, 2.026, 7.49], [-2.013, 5.578, 7.546], [-5.801, 5.894, 7.678], [-1.868, 7.7, 8.544], [1.801, 7.741, 8.666], [-1.881, 3.735, 9.032], [-5.746, 3.944, 9.046], [2.011, 4.064, 9.073], [-0.128, 7.119, 9.919], [-0.163, 0.236, 9.955], [-3.548, 8.189, 10.003], [-2.351, 3.136, 11.306], [-4.954, 4.269, 11.368], [1.468, 4.244, 11.414], [-1.01, 5.561, 11.684], [-2.389, 9.522, 11.739], [0.214, 1.788, 11.718], [-3.76, 6.804, 11.811], [2.789, 6.792, 11.798], [0.259, 8.294, 11.828], [-1.719, 7.538, 12.906], [-2.98, 4.99, 12.901], [0.863, 6.269, 12.94], [-4.323, 2.385, 12.913], [-1.7, 1.089, 12.923], [-0.435, 3.673, 12.918], [-6.921, 3.648, 12.966], [-5.626, 6.196, 12.953], [-4.298, 8.795, 12.986], [1.48, 4.282, 14.576], [-2.365, 3.029, 14.564], [-4.941, 4.321, 14.581], [0.205, 8.186, 14.618], [-2.366, 9.469, 14.62], [2.797, 6.908, 14.637], [-1.097, 5.595, 14.615], [-3.654, 6.861, 14.635], [0.202, 1.734, 14.655], [0.854, 6.235, 16.111], [-4.299, 2.384, 16.12], [-4.318, 8.816, 16.121], [-1.725, 7.535, 16.129], [-1.737, 1.095, 16.133], [-3.017, 4.939, 16.132], [-0.442, 3.67, 16.13], [-5.596, 6.244, 16.136], [-6.874, 3.664, 16.137], [-3.661, 6.889, 17.698], [-1.08, 5.602, 17.698], [1.497, 4.31, 17.699], [-4.951, 4.311, 17.705], [-2.369, 3.019, 17.709], [0.205, 1.73, 17.7], [-2.376, 9.466, 17.693], [0.206, 8.173, 17.696], [2.788, 6.888, 17.691], [-3.015, 4.956, 19.222], [-0.433, 3.668, 19.227], [-5.598, 6.248, 19.229], [-4.308, 2.371, 19.222], [-1.729, 1.079, 19.224], [-6.889, 3.663, 19.22], [-1.728, 7.534, 19.221], [0.854, 6.242, 19.226], [-4.309, 8.823, 19.224], [-3.664, 6.886, 20.754], [-1.084, 5.599, 20.76], [1.502, 4.308, 20.762], [-4.955, 4.312, 20.736], [-2.368, 3.019, 20.739], [0.206, 1.727, 20.748], [-2.377, 9.472, 20.747], [0.206, 8.176, 20.755], [2.793, 6.886, 20.76]]}}], "notes_on_the_results": {"notes": ["the search could add or remove atoms at the chemical potentials given, as if from a reservoir, and the interface energy includes what that gained; had the two crystals been their only source, with pure elements left over, the same cells would give 2.11 J/m², or less if those elements reacted in turn"]}, "run_times": ["structure search with the learned potential PET-MAD, 5 runs (126 to 257 atoms): 462 to 1,047 s each on 16 vCPUs (AMD EPYC, Intel Xeon).", "r²SCAN relaxation in our DFT code, 3 runs (160 to 257 atoms): 85 to 643 s each on 16 vCPUs (AMD EPYC, Intel Xeon).", "r²SCAN single point in our DFT code (160 atoms): 596 s on 16 vCPUs (AMD EPYC).", "r²SCAN single point in our DFT code, 2 runs (170 to 257 atoms): 142 to 152 s each on 16 vCPUs (AMD EPYC)."]}